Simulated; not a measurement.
{"formula": "HfTa3C4", "space_group": "Pm-3m", "property": "vacancy", "of": {"defect": "Ta vacancy", "charge": 0}, "method": {"name": "r²SCAN supercell, relaxed in a fixed cell", "program": "dft", "known_error": "In 25 pure metals the vacancy's energy was 0.3 eV from the measured one on average and up to 1.1 eV off; no alloy or metallic compound was checked, and of magnetic compounds only two oxides, whose O vacancies were 0.3 and 0.9 eV too high."}, "notes": ["It is in a supercell of 72 atoms that repeats every 10.1 Å.", "In the compound the chemical potential of Ta is at most its element's, and wherever it is lower, the vacancy costs less by as much.", "The values leave out spin–orbit coupling."], "values": {"formation_energy_with_its_atom_put_in_its_element_eV": 4.23, "the_same_with_no_atom_moved_eV": 5.39, "element_as": "bcc Ta (space group Im-3m)", "change_of_net_moment_muB": 0.0}, "structure": {"cell": {"a": 4.5}, "sites": [["Hf", "1a", 0, 0, 0], ["Ta", "3c", 0, 0.5, 0.5], ["C", "1b", 0.5, 0.5, 0.5], ["C", "3d", 0.5, 0, 0]], "relaxed_in": "r²SCAN", "starting_structure": "a calculated one from the Alexandria database"}, "ground_state": {"method": "r²SCAN", "program": "dft", "energy_above_hull_meV_per_atom": 11, "magnetic_order": "none"}, "notes_on_the_results": {"notes": ["Relaxing moves the nearest atoms: 6 C by 0.08 Å outwards on average.", "A learned potential (PET-OMat) gave DFT its first guess, and found no other low minimum by pushing the atoms around this vacancy. Two further starting structures for DFT had two opposite C inside the vacancy as a dimer, which published calculations find lowest in rock-salt carbides of Ti, Zr, Hf and V, though not of Nb or Ta (Smirnova et al., arXiv:2310.04841). Those gave no lower form. Also relaxed: the same site from a starting structure with a dimer, 4.72 eV higher (its largest move is C's 2.36 Å and its shortest new contact is C–C at 1.47 Å); the same site from a starting structure with a dimer, 4.76 eV higher (its largest move is C's 2.37 Å and its shortest new contact is C–C at 1.48 Å). That comparison is only on the relaxation's coarser k-points."]}, "run_times": {"this_property": ["The learned potential PET-OMat, relaxations of a supercell with a vacancy (71 atoms, 1 defect position): 23 s on 16 vCPUs (AMD EPYC).", "r²SCAN relaxation in a fixed cell, 4 runs (3×3×3 k-mesh): from 53 s (72 atoms, 5 steps) to 78 s (71 atoms, 7 steps) on 16 vCPUs (AMD EPYC), summing to 4.3 min.", "r²SCAN single point, 8 runs (71 atoms): from 44 s (3×3×3 k-mesh) to 2.7 min (162 k-points) on 16 vCPUs (AMD EPYC), summing to 10 min.", "r²SCAN single point, 2 runs (8 atoms): 7 s (1,458 k-points) and 35 s (243 k-points) on 4 vCPUs (Intel Xeon).", "Together these used 4.0 vCPU-hours.", "Its runs, timed or not, include those on the perfect crystal, but not any shared ones behind its element's energy."]}}